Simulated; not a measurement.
{"defect": "interstitial H", "place": "9.5 Å into the Si₀.₇₅Ge₀.₂₅ from interface 2, strained Si₀.₇₅Ge₀.₂₅(110) under SiO₂", "stack": "SiO₂ on strained Si₀.₇₅Ge₀.₂₅(110)", "series": ["interstitial H in a stack of SiO₂ on strained Si₀.₇₅Ge₀.₂₅(110), by its depth at interface 1, strained Si₀.₇₅Ge₀.₂₅(110) under SiO₂"], "model": "The clean cell has 231 atoms and is 10.9 × 11.5 Å in the plane. It repeats 19 Å of Si₀.₇₅Ge₀.₂₅ and 12 Å of amorphous SiO₂, with no vacuum. In the plane the Si₀.₇₅Ge₀.₂₅ has r²SCAN's lattice constant of Si (a = 5.444 Å). The alloy has its share of Ge in each plane, at random, but its atoms that bond to the film's anions are all Si, and so are those that bear H. Its band edges are those of a 16-atom cell, which in r²SCAN lay within 0.06 eV (about 10% of the gap) of the mean of six random 64-atom ones. The film is one small, fully bonded network of about 2.3 g/cm³, which stands in for the glass. The channel's atoms with one, two and three bonds to O number 10, 1 and 0 at interface 1, and 10, 0 and 0 at interface 2. The cell has the bonds of a model of SiO₂ on Si(110). That is one of 48 networks that were annealed by switching bonds under a model of springs, with six H atoms on chosen sorts of site. The learned potential PET-MAD relaxed the lowest, and r²SCAN chose among eight for a low energy, a clean gap, a small field in the channel and a usual density. The cell was aged until 47 anneals and pushes with PET-MAD proposed nothing that r²SCAN put 0.01 eV lower. r²SCAN then relaxed its atoms and its period. A real interface has many local structures, and this is only one.", "method": "Plane-wave PAW DFT in our DFT code, with waves that fade out about a cutoff of 510 eV and end at 561, the one k-point (¼, ¼, ¼) and 0.01 eV of Gaussian smearing. The meta-GGA r²SCAN and the screened hybrid HSE06 each relaxed all the atoms, at a fixed lattice. The learned potential PET-MAD, which knows no charge, relaxed 64 starts near this site and proposed 28 forms. Rough neutral single points, and then the relaxed states' orbitals, suggested which charges could be stable with the Fermi level between about -0.3 and 1.1 eV on HSE06's scale below. No charge past ±4 was tried, nor past ±2 in a cell that differs from the clean one only by an O atom or an added H. r²SCAN relaxed the likeliest forms, and some that were built by rule, with the charge +1, 0 or −1. In each charge that it held, it also relaxed any new form among the lowest two that another learned potential found from those forms and 32 or more distortions. That search had two rounds, whose starts and forms are counted together, repeats included. The second had more and other distortions, and handed up to twice as many forms to r²SCAN. HSE06 relaxed the lowest of them and further starts, with the charge +1, 0 or −1. Each charge's lowest state was then solved again, in every functional, with a free spin and a search for lower electronic states. A charge counts only if it stays at the defect. Its periodic images are removed by this study's own solution of Komsa and Pasquarello's model, with a Gaussian charge and a fitted dipole between layers of calculated permittivity, lined up at the far atoms. As a check, HSE06 relaxed each state again in a cell of twice the area, without that search. A layer's band edges are calculated apart, in the same functional on a k-mesh, and lined up by the potential at its inner atoms. They are the bulk material's, and lack a thin layer's confinement, though a monolayer's are those of the lone sheet. A crystal's have r²SCAN's shift from spin–orbit coupling, which nothing else has, and a glass's lie in the tails of its bands. No energy has vibrations or temperature.", "known_errors": "Against 10 measured levels of dangling bonds at Si and SiC under SiO₂, HSE06 was 0.58 eV off on average (28% of the gap). That failed our check, as it did no better between like cases than predicting no change. On Si its +1/0 levels were on average 0.31 eV too low (28%), and its 0/−1 levels 0.13 eV too high (12%). On SiC those of a C adatom over a second-layer C, which may not be the measured centre, were 2.01 eV too high (62%). Against 46 measured levels of main-group defects in bulk crystals, placed in the middle of such stacks' channels, HSE06 gave a value for 43, and was 0.13 eV off on average (7% of the gap). That missed our marks, but beat predicting no change between like cases. Against 24 measured levels of transition metals placed likewise, HSE06 was 0.18 eV off on average (13% of the gap). That passed our check. Against 9 measured levels in insulators, which are less surely assigned, HSE06 gave a value for 7, and was 0.54 eV off on average (8% of the insulator's calculated gap), mostly too low. That missed our marks, but beat predicting no change between like cases. Against 36 measured valence offsets at insulators, HSE06 was 0.73 eV off on average (36% of their size), mostly too low. That missed our marks, but beat predicting no change between like cases. HSE06's isotropic hyperfine couplings were a median of 22% from 9 measured ones. That missed our marks, but beat predicting no change between like cases. A 4×4 k-mesh moved r²SCAN's formation energies of seven defects by up to 0.03 eV (about 1%) in a stack on Si that is 12 Å wide, and a Si vacancy's by 0.18 eV (about 5%) in one of 11 Å. The search for forms had one round unless the method says two, and it can miss a lower one, above all in a glass. After one round, a harder search put some charge over 0.1 eV lower in r²SCAN in 18 of 70 random defects, by 0.55 eV on average (19% of those formation energies) and up to 1.3. After two, a third round did so in 8 of 50 others, by 0.47 eV on average (23% of those formation energies) and up to 1.0. A state with fewer than two unpaired electrons had our DFT code's light search for lower electronic states, and its standard one lowered none of 180 such states. In 139 defects, VASP's r²SCAN levels on the same structures differed by 0.02 eV on average (0.8% of the first layer's HSE06 gap).", "conventions": "Edges, levels and orbitals count from each functional's own valence edge of Si₀.₇₅Ge₀.₂₅, where that layer comes nearest to the defect. A formation energy has the Fermi level there, and exchanges atoms with H₂ molecules. Atoms keep their numbers in the clean stack. The near atoms' places count from the defect's centre, with z across the layers. Each is at its periodic image nearest that, so a bond may cross the cell's edge. An IAO charge is an atom's charge in our DFT code's intrinsic atomic orbitals. A distortion includes any shift of whole layers against each other, which so small a cell can exaggerate.", "band_edges_eV": {"HSE06": {"Si₀.₇₅Ge₀.₂₅": {"valence": 0.0, "conduction": 0.9}, "amorphous SiO₂": {"valence": -3.85, "conduction": 3.62}}, "HISS": {"Si₀.₇₅Ge₀.₂₅": {"valence": 0.0, "conduction": 1.16}, "amorphous SiO₂": {"valence": -4.37, "conduction": 4.18}}, "TASK": {"Si₀.₇₅Ge₀.₂₅": {"valence": 0.0, "conduction": 0.82}, "amorphous SiO₂": {"valence": -3.62, "conduction": 4.88}}, "r²SCAN": {"Si₀.₇₅Ge₀.₂₅": {"valence": 0.0, "conduction": 0.55}, "amorphous SiO₂": {"valence": -3.24, "conduction": 3.12}}, "G₀W₀ from HSE06, in the bulk crystal, on HSE06's scale, with no like correction to the defect's levels": {"known_error": "G₀W₀'s edges aren't shown to be better than the hybrids'. It has no vertex terms or vibrations, its gap of Si is 1.41 eV, or 26% over the 1.12 measured at room temperature, and a start from r²SCAN made seven crystals' gaps 6 to 15% narrower.", "Si₀.₇₅Ge₀.₂₅": {"valence": -0.55, "conduction": 0.61}}}, "lowest held charges as the Fermi level rises through the gap of Si₀.₇₅Ge₀.₂₅": {"HSE06": ["+1", "−1"], "HISS": ["+1", "−1"], "TASK": ["+1", "−1"], "r²SCAN": ["+1", "−1"]}, "charge_transition_levels": [{"charges": "+1/0", "eV": {"HSE06": 0.74, "HISS": 0.99, "TASK": 0.54, "r²SCAN": 0.45}, "against Si₀.₇₅Ge₀.₂₅": {"in the gap": ["HSE06", "HISS", "TASK", "r²SCAN"]}, "in_HSE06": {"both_charges_can_be_the_lowest": false, "mass_weighted_distortion_angstrom_root_u": 1.3, "from the edges of Si₀.₇₅Ge₀.₂₅, eV": {"over_valence": 0.74, "under_conduction": 0.15}, "from the edges of amorphous SiO₂, eV": {"over_valence": 4.59, "under_conduction": 2.88}, "at the fixed atoms of charge +1": {"vertical_level_eV": 0.82, "relaxation_energy_eV": 0.08}, "at the fixed atoms of charge 0": {"vertical_level_eV": 0.67, "relaxation_energy_eV": 0.07}, "eV in a cell of twice the area": 0.73}}, {"charges": "+1/−1", "eV": {"HSE06": 0.48, "HISS": 0.74, "TASK": 0.34, "r²SCAN": 0.28}, "against Si₀.₇₅Ge₀.₂₅": {"in the gap": ["HSE06", "HISS", "TASK", "r²SCAN"]}, "in_HSE06": {"both_charges_can_be_the_lowest": true, "mass_weighted_distortion_angstrom_root_u": 5.7, "note": "The two charges differ in their bonds, so the distortion and any relaxation energy include that rebonding, which may have a barrier.", "from the edges of Si₀.₇₅Ge₀.₂₅, eV": {"over_valence": 0.48, "under_conduction": 0.42}, "from the edges of amorphous SiO₂, eV": {"over_valence": 4.32, "under_conduction": 3.15}, "eV in a cell of twice the area": 0.47}}, {"charges": "0/−1", "eV": {"HSE06": 0.21, "HISS": 0.48, "TASK": 0.14, "r²SCAN": 0.1}, "against Si₀.₇₅Ge₀.₂₅": {"in the gap": ["HSE06", "HISS", "TASK", "r²SCAN"]}, "in_HSE06": {"both_charges_can_be_the_lowest": false, "mass_weighted_distortion_angstrom_root_u": 6.1, "note": "The two charges differ in their bonds, so the distortion and any relaxation energy include that rebonding, which may have a barrier.", "from the edges of Si₀.₇₅Ge₀.₂₅, eV": {"over_valence": 0.21, "under_conduction": 0.69}, "from the edges of amorphous SiO₂, eV": {"over_valence": 4.06, "under_conduction": 3.42}, "at the fixed atoms of charge −1": {"vertical_level_eV": 0.01, "relaxation_energy_eV": 0.19}, "eV in a cell of twice the area": 0.22}}], "U = E(q+1) + E(q−1) − 2E(q), in eV, by q": {"0": {"HSE06": -0.54, "HISS": -0.5, "TASK": -0.4, "r²SCAN": -0.35}}, "charge_states": [{"charge": "+1", "formation_energy_eV": {"HSE06": 1.1, "HISS": 0.95, "r²SCAN": 1.27}, "in_HSE06": {"net_spin_moment_mu_B": 0, "atoms": [{"atom": "H232", "bonds_angstrom": {"Si65": 1.595, "Si57": 1.596}, "bond_angles_degrees": [163.7], "iao_charge": -0.13}, {"atom": "Si57", "bonds_angstrom": {"H232": 1.596, "Si56": 2.329, "Si47": 2.335, "Ge55": 2.367}, "bond_angles_degrees": [95.1, 98.3, 109.8, 114.5, 116.4, 118.2], "iao_charge": 0.24, "iao_charge_in_the_clean_stack": 0.02}, {"atom": "Si65", "bonds_angstrom": {"H232": 1.595, "Si70": 2.318, "Si75": 2.337, "Ge69": 2.367}, "bond_angles_degrees": [96.8, 103.7, 103.9, 115.5, 116.2, 116.8], "iao_charge": 0.24, "iao_charge_in_the_clean_stack": 0.02}], "new_bonds_angstrom": {"Si57–H232": 1.6, "Si65–H232": 1.6}, "broken_bonds_angstrom": {"Si57–Si65": 3.16}, "largest_move_of_a_host_atom_angstrom": {"within 5 Å": 0.41, "beyond": 0.06}, "localised_orbitals": [{"eV": 0.8, "spin": "both", "filling": 0.0, "share_on_the_near_atoms": 0.53, "largest_shares": {"Si57": 0.14, "Si65": 0.13, "H232": 0.08, "Si75": 0.02}}], "included_correction_for_periodic_images_eV": 0.04, "near_atoms_angstrom": {"H232": [0.11, 0.02, 0.09], "Si57": [0.81, -0.03, -1.34], "Si65": [-0.96, -0.01, 1.27], "Si56": [2.06, 1.91, -1.03], "Si70": [-2.18, 1.94, 0.94], "Ge55": [2.03, -2.04, -1.05], "Si75": [0.57, 0.0, 3.03], "Ge69": [-2.15, -2.02, 0.92], "Si47": [-0.81, -0.04, -3.02], "Si67": [3.29, 1.83, 0.98], "Si66": [3.33, -1.93, 0.95], "Ge78": [1.92, -1.97, 2.87], "Ge52": [0.59, 3.8, -1.03], "Si83": [1.95, 1.89, 2.93], "Si61": [-0.77, 3.8, 0.95], "Si46": [-2.13, 1.88, -2.92], "Si59": [-3.5, 1.87, -1.01]}}, "change of HSE06's formation energy in a cell of twice the area, eV": 0.01, "higher_forms_without_the_electronic_search": {"HSE06": [{"eV_higher": 0.05, "net_spin_moment_mu_B": 0, "new_bonds_angstrom": {"Ge55–H232": 1.67, "Si66–H232": 1.56}, "broken_bonds_angstrom": {"Ge55–Si66": 3.18}}], "r²SCAN": [{"eV_higher": 0.05, "net_spin_moment_mu_B": 0, "new_bonds_angstrom": {"Ge55–H232": 1.66, "Si66–H232": 1.56}, "broken_bonds_angstrom": {"Ge55–Si66": 3.2}}, {"eV_higher": 0.1, "net_spin_moment_mu_B": 0, "new_bonds_angstrom": {"Si66–H232": 1.58, "Si68–H232": 1.58}, "broken_bonds_angstrom": {"Si66–Si68": 3.09}}]}}, {"charge": "0", "formation_energy_eV": {"HSE06": 1.85, "HISS": 1.93, "r²SCAN": 1.72}, "in_HSE06": {"net_spin_moment_mu_B": 1, "atoms": [{"atom": "H232", "bonds_angstrom": {"Si65": 1.615, "Si57": 1.66}, "bond_angles_degrees": [174.2], "iao_charge": -0.11}, {"atom": "Si57", "bonds_angstrom": {"H232": 1.66, "Si56": 2.304, "Si47": 2.307, "Ge55": 2.351}, "bond_angles_degrees": [96.5, 98.2, 104.1, 115.0, 117.3, 119.4], "iao_charge": 0.06, "iao_charge_in_the_clean_stack": 0.02}, {"atom": "Si65", "bonds_angstrom": {"H232": 1.615, "Si70": 2.308, "Si75": 2.31, "Ge69": 2.355}, "bond_angles_degrees": [100.9, 101.4, 102.5, 114.9, 116.4, 116.9], "iao_charge": 0.09, "iao_charge_in_the_clean_stack": 0.02}], "new_bonds_angstrom": {"Si57–H232": 1.66, "Si65–H232": 1.61}, "broken_bonds_angstrom": {"Si57–Si65": 3.27}, "largest_move_of_a_host_atom_angstrom": {"within 5 Å": 0.48, "beyond": 0.09}, "hirshfeld_spins": {"Si57": 0.22, "Si65": 0.18}, "hyperfine_couplings_MHz": [{"atom": "Si65", "isotope": "Si-29", "isotropic": -148.9, "principal_values": [-207.6, -120.0, -119.3]}, {"atom": "Si57", "isotope": "Si-29", "isotropic": -127.2, "principal_values": [-198.4, -92.0, -91.3]}, {"atom": "H232", "isotope": "H-1", "isotropic": -59.2, "principal_values": [-74.5, -74.5, -28.8]}, {"atom": "Si47", "isotope": "Si-29", "isotropic": 9.1, "principal_values": [8.3, 8.6, 10.4]}], "localised_orbitals": [{"eV": 0.69, "spin": "up", "filling": 1.0, "share_on_the_near_atoms": 0.58, "largest_shares": {"Si57": 0.18, "Si65": 0.14, "H232": 0.09}}], "included_correction_for_periodic_images_eV": 0.0, "near_atoms_angstrom": {"H232": [0.0, 0.0, 0.0], "Si65": [-0.96, -0.01, 1.3], "Si57": [0.85, -0.03, -1.42], "Si56": [2.06, 1.9, -1.04], "Ge55": [2.04, -2.03, -1.07], "Si70": [-2.19, 1.92, 0.97], "Si75": [0.55, 0.0, 3.04], "Ge69": [-2.16, -2.01, 0.95], "Si47": [-0.78, -0.04, -3.06], "Si67": [3.28, 1.83, 0.98], "Si66": [3.32, -1.93, 0.94], "Ge78": [1.91, -1.96, 2.87], "Ge52": [0.59, 3.79, -1.02], "Si83": [1.95, 1.88, 2.93], "Si61": [-0.78, 3.79, 0.95], "Si46": [-2.11, 1.87, -2.91], "Si59": [-3.49, 1.87, -1.0]}}, "change of HSE06's formation energy in a cell of twice the area, eV": -0.01, "higher_forms_without_the_electronic_search": {"r²SCAN": [{"eV_higher": 0.06, "net_spin_moment_mu_B": 1, "new_bonds_angstrom": {"Si66–H232": 1.59}}, {"eV_higher": 0.09, "net_spin_moment_mu_B": 1, "new_bonds_angstrom": {"Si67–H232": 1.61}}, {"eV_higher": 0.17, "net_spin_moment_mu_B": 1, "new_bonds_angstrom": {"Si65–H232": 1.61}}, {"eV_higher": 0.22, "net_spin_moment_mu_B": 1, "new_bonds_angstrom": {"Si66–H232": 1.59, "Si68–H232": 1.63}, "broken_bonds_angstrom": {"Si66–Si68": 3.22}}]}}, {"charge": "−1", "formation_energy_eV": {"HSE06": 2.06, "HISS": 2.42, "r²SCAN": 1.83}, "in_HSE06": {"net_spin_moment_mu_B": 0, "atoms": [{"atom": "H232", "bonds_angstrom": {"Si65": 1.641}, "iao_charge": -0.23}], "new_bonds_angstrom": {"Si65–H232": 1.64}, "largest_move_of_a_host_atom_angstrom": {"within 5 Å": 0.42, "beyond": 0.08}, "included_correction_for_periodic_images_eV": 0.04, "near_atoms_angstrom": {"Si65": [-0.48, 0.34, 0.94], "Si57": [0.62, -0.05, -1.09], "H232": [0.5, 1.66, 0.95], "Ge69": [-1.96, -1.76, 0.9], "Si56": [1.99, 1.84, -1.0], "Ge55": [1.98, -2.0, -1.03], "Si75": [0.59, -0.02, 2.98], "Si70": [-2.17, 1.93, 0.92], "Si47": [-0.78, -0.06, -2.97], "Si67": [3.28, 1.83, 0.97], "Ge52": [0.59, 3.78, -1.02], "Si66": [3.33, -1.93, 0.94], "Ge78": [1.93, -1.98, 2.87], "Si83": [1.96, 1.86, 2.93], "Si61": [-0.8, 3.81, 0.94], "Si46": [-2.12, 1.86, -2.9], "Si59": [-3.52, 1.87, -1.0]}}, "change of HSE06's formation energy in a cell of twice the area, eV": -0.01, "higher_forms_without_the_electronic_search": {"r²SCAN": [{"eV_higher": 0.03, "net_spin_moment_mu_B": 0, "new_bonds_angstrom": {"Si67–H232": 1.63}}, {"eV_higher": 0.16, "net_spin_moment_mu_B": 0, "new_bonds_angstrom": {"Si56–H232": 1.72}}, {"eV_higher": 0.21, "net_spin_moment_mu_B": 0, "new_bonds_angstrom": {"Si65–H232": 1.64}}, {"eV_higher": 1.11, "net_spin_moment_mu_B": 0, "new_bonds_angstrom": {"Si68–H232": 1.49}, "broken_bonds_angstrom": {"Si66–Si68": 3.64}}]}}], "agreement_of_the_functionals": {"formation_energies_of_one_sign": "3 of 3"}, "run_times": ["r²SCAN relaxation in our DFT code, 32 runs (231 to 232 atoms): 51 to 749 s each on 16 vCPUs (AMD EPYC, AMD EPYC 9755, Intel Xeon, Intel Xeon 6975P-C, Intel Xeon Platinum 8259CL).", "search of the defect's forms with the learned potential PET-MAD, 2 runs (232 atoms): 248 to 269 s each on 16 vCPUs (AMD EPYC, Intel Xeon).", "r²SCAN single point with a search for lower states in our DFT code, 6 runs (231 to 232 atoms): 135 to 231 s each on 16 vCPUs (AMD EPYC, Intel Xeon 6975P-C).", "r²SCAN rough single points on the proposed forms in our DFT code, 8 runs (232 atoms): 62 to 131 s each on 16 vCPUs (AMD EPYC, AMD EPYC 9755, Intel Xeon, Intel Xeon 6975P-C).", "relaxations with a learned potential, and not DFT, 6 runs (232 atoms): 6 to 12 s each on one shared H100.", "HSE06 relaxation in our DFT code, 6 runs (231 to 232 atoms): 279 to 903 s each on 16 vCPUs (AMD EPYC, Intel Xeon).", "HSE06 single point with a search for lower states in our DFT code (231 atoms): 31 s on one H200.", "HSE06 single point with a search for lower states in our DFT code, 6 runs (232 atoms): 608 to 1,980 s each on 32 vCPUs (AMD EPYC, AMD EPYC 9755, Intel Xeon).", "HISS single point with a search for lower states in our DFT code, 3 runs (232 atoms): 767 to 828 s each on 32 vCPUs (AMD EPYC, AMD EPYC 9755).", "HISS single point with a search for lower states in our DFT code (231 atoms): 48 s on one H200.", "TASK single point with a search for lower states in our DFT code, 4 runs (231 to 232 atoms): 124 to 338 s each on 16 vCPUs (AMD EPYC, AMD EPYC 9755, Intel Xeon 6975P-C).", "HSE06 relaxation in our DFT code (462 atoms): 39 s on one H200.", "HSE06 relaxation in our DFT code, 3 runs (463 atoms): 687 to 2,090 s each on 60 vCPUs (AMD EPYC, Intel Xeon)."]}